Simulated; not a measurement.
{"formula": "ErZn12", "space_group": "I4/mmm", "property": "surface energy and work function", "of": {"face": "(1 0 0)", "terminations": ["half a plane of Zn, with Zn at 0.62 Å and 4 Zn at 0.91 Å beneath it as cut", "half a plane of Zn, with ErZn4 at 1.28 Å beneath it as cut"]}, "method": {"name": "r²SCAN on a slab", "program": "our DFT code", "known_error": "In our r²SCAN tests, work functions were 0.2 eV too low on average and up to 0.7 (37 faces of 16 crystals), and five elements' mean surface energies within 21% of measurement; compounds' are untested."}, "notes": ["The surface stress is rough: in our test on one face of a metal, it went from 0.8 to 1.9 N/m with the mesh and the thickness.", "The cut leaves half of one plane on each side, and a face that ends in a whole plane can have very different values.", "The cut breaks 41.5 Zn–Zn (2.54 to 3.13 Å) and 16.8 Er–Zn (3.09 to 3.34 Å) bonds per nm², for the two new faces together.", "The slab's two sides differ, so its energy and stress are their means, and any pair of numbers is in the order of the terminations.", "The slab is bare and stoichiometric. A learned potential (PET-OMat) chose its cut and starting positions, from which r²SCAN relaxed it, with its middle held. A reconstruction may have been missed, and no other thickness was tried.", "The remaining notes are on the crystal's structure and ground state.", "Er is calculated as trivalent, with its 4f electrons held in the core, so their moment and levels are left out. Its PAW file is pslibrary's, regenerated with an added f projector that was set by agreement with VASP."], "caution": "Some of these results are doubtful; see the notes after them.", "structure": {"cell": {"a": 8.725, "c": 5.112}, "sites": [["Er", "2a", 0, 0, 0], ["Zn", "8f", 0.25, 0.25, 0.25], ["Zn", "8i", 0.354, 0, 0], ["Zn", "8j", 0.2831, 0.5, 0]], "relaxed_in": "r²SCAN", "starting_structure": "a measured one from the Crystallography Open Database", "slab": {"atoms": 78, "thickness_A": 13.1, "surface_cell": {"a": 8.72, "b": 10.22, "gamma": 90.0}}}, "values": {"mean_surface_energy_J_per_m2": 1.18, "work_function_eV": [4.41, 4.34], "mean_tensile_surface_stress_averaged_over_directions_N_per_m": 1.4, "outer_atoms_move_out_from_slab_middle_A": [{"Zn": -0.28}, {"Zn": -1.51}]}, "ground_state": {"method": "r²SCAN", "program": "our DFT code", "energy_above_hull_meV_per_atom": 0, "magnetic_order_without_4f_moments": "none"}, "notes_on_the_results": {"notes": ["Relaxing forms new Zn–Zn bonds of 2.72 Å in place of severed ones.", "It moves Zn atoms by up to 1.9 Å, so the values are of a face that has rearranged, and may no longer end as it was cut.", "Another cut of this face gives 1.16 J/m², as the mean of its two sides."]}, "run_times": {"this_property": ["The learned potential PET-OMat, first guess at the structure, which DFT may not use (13 atoms): 9 s on 4 vCPUs (Intel Xeon).", "The learned potential PET-OMat, screening and relaxations of candidate slabs, 3 runs (at most 112 atoms): from 86 s (1 face) to 8.3 min (12 faces) on 16 vCPUs (AMD EPYC), summing to 11 min.", "Our DFT code, r²SCAN relaxation in a fixed cell, 2 runs (cell with vacuum, 5 steps): 6 s (39 atoms, 36 k-points) and 10 s (78 atoms, 20 k-points) on one H100 GPU.", "Our DFT code, r²SCAN relaxation in a fixed cell, 6 runs (cell with vacuum): from 58 s (26 atoms, 64 k-points, 4 steps) to 6.6 min (78 atoms, 18 k-points, 5 steps) on 16 vCPUs, summing to 15 min.", "Our DFT code, r²SCAN single point, 2 runs: 82 s (13 atoms, 1,215 k-points) and 5.3 min (39 atoms, 81 k-points, cell with vacuum) on 4 vCPUs (Intel Xeon 6975P-C).", "Our DFT code, r²SCAN single point, 12 runs: from 16 s (13 atoms, 11×11×11 k-mesh) to 5.8 min (78 atoms, 45 k-points, cell with vacuum) on 16 vCPUs, summing to 27 min.", "Our DFT code, r²SCAN single point (26 atoms, 630 k-points): 6 s on one H100 GPU.", "Together these used 15 vCPU-hours and 23 s of an H100.", "These runs were for 8 cuts of its faces together."]}}